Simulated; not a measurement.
{"what": "The passage of one Mn atom through graphene with a divacancy.", "series": ["Metals through graphene with a divacancy (the metal changes)", "Mn through openings in graphene (the opening changes)", "Mn through sheets with a divacancy (the sheet changes)"], "method": "Plane-wave PAW DFT in our DFT code, with a smooth cutoff about 480 eV, Gaussian smearing of 0.05 eV, a dipole correction and a search for lower electronic states at each minimum and top. Structures, and every value that names no other method, are from r²SCAN+rVV10 on a shifted 2×2 k-mesh, at its own lattice constant. The values of HSE06+rVV10, rev-vdW-DF2, RPBE are single points at those structures, and not their own minima or saddles. HSE06's rVV10 has our DFT code's own fitted damping. RPBE has no dispersion. Each value under energies includes the change that r²SCAN+rVV10 gave on a shifted 4×4 k-mesh. The periodic cell is neutral, with one guest, and the sheet free-standing, with no substrate, metal film or field. Energies are static, with no zero-point or thermal terms, and with collinear spin and no spin–orbit coupling.", "search": "The learned potential PET-MAD-S 1.6 proposed the structures: it dropped the atom on up to ten spots of each face (or of one, where they're alike) and put it at 16 random places in the sheet, all within 2.5 Å of the defect's middle, and relaxed 1 way through, of which 1 had its minima relaxed in DFT. The minima and tops given here were then relaxed in r²SCAN+rVV10, with every atom free and the cell fixed, the tops by a climbing elastic band. The atom was also dropped into the widest channel in r²SCAN+rVV10 itself. The path is the lowest over all those hops, which may be joined through copies by symmetry. Hops that looked far lower than the highest weren't climbed. No path was tried on which the atom stays behind in place of one of the sheet's, so a lower route may exist. The landings and the path were chosen on the coarser k-mesh. In choosing the deepest minimum, one more within 0.15 eV of the lowest was also compared on the finer one.", "lab_check": "The barriers are unchecked, as we found no measured one for a metal's passage through a known opening. Against related measurements, mostly on supported sheets or bulk crystals, r²SCAN+rVV10 missed two of our marks. Taking a top under the free atom's energy plus 0.3 eV as passable, it gave 4 of 5 reported outcomes (3 of them inferred with DFT's help), but not the only one that was blocked, Au at bilayer silica. For K on graphene it gave a binding 46% (0.46 eV) stronger, and a height just over 7% lower, than those on graphite, against marks of 25% and 7%. It met our marks on 6 bond lengths in graphene's holes (1.2% off on average; 4 are EXAFS fits of N-doped carbon powders) and on adatoms' sites and magnetism (5 of 6 right, but not Co's site).", "known_errors": "The search can miss a lower path or minimum. A second one, with other random starts and twice the effort, moved 5 of 58 random cases' barriers by over 0.1 eV: one down by 0.4 eV (53%), and four up by 8 to 14%. Another learned potential led DFT to a barrier over 0.1 eV lower in 2 of 27 (by 4 to 5%), and to such a deeper minimum in 1 of 28 (by 7% of its binding). Cells about twice as large moved 10 barriers by 0.05 eV on average (1.5% of their mean, but 45% of the smallest), and their binding energies by up to 7%, though the cases that depend most on the k-mesh weren't among them. In 4 cases VASP, on the same structures, differed by up to 0.02 eV in the barrier (at most 8%) and up to 0.13 eV in the binding energy (29% of that one).", "definitions": "A minimum counts if the guest has pulled none of the sheet's atoms from its place and lies within 3.3 Å of the defect's axis, or else only where no other was found. A landing is the lowest such one that an atom dropped from that side relaxed into, which can lie within the sheet, or at which the proposed paths stopped at over 0.5 Å from the middle on that side, if the way from there has the same top. A barrier is the path's top over that landing, so it leaves out the energy to get away again afterwards. The binding energy is the free atom's and the empty sheet's, less that of the deepest minimum that counts, which needn't lie on the path. A height is over the sheet's middle plane, as that lies about the atom. The solid metal is Mn started in its antiferromagnetic γ form, which in r²SCAN+rVV10 slides to bcc.", "empty_sheet": {"cell": "C70", "unstrained_lattice_constant_A": 2.455, "faces_are_alike": true, "widest_straight_channel_radius_to_the_nuclei_A": 1.77, "buckling_A": 0.01, "cell_moment_muB": {"r²SCAN+rVV10": 0.0, "HSE06+rVV10": 0.0, "rev-vdW-DF2": 0.0, "RPBE": 0.0}, "work_function_of_the_upper_face_eV": 4.47, "about": "This is the lowest form that was found from starts near the plain cut. One whose atoms have hopped to other sites could be lower.", "largest_move_as_the_opening_relaxed_A": 0.34}, "free_atom_moment_muB": {"r²SCAN+rVV10": 5.0, "HSE06+rVV10": 5.0, "rev-vdW-DF2": 5.0, "RPBE": 5.0}, "outcome": "In r²SCAN+rVV10 the opening holds the atom 4.8 eV more tightly than the perfect sheet does, so getting away costs more than passing.", "energies": {"barrier_from_above_eV": {"r²SCAN+rVV10": 0.26, "HSE06+rVV10": 0.23, "rev-vdW-DF2": 0.24, "RPBE": 0.32}, "binding_energy_eV": {"r²SCAN+rVV10": 5.24, "HSE06+rVV10": 4.6, "rev-vdW-DF2": 4.89, "RPBE": 4.03}, "top_over_the_free_atom_eV": {"r²SCAN+rVV10": -4.98, "HSE06+rVV10": -4.37, "rev-vdW-DF2": -4.65, "RPBE": -3.71}, "deepest_minimum_over_the_solid_metal_eV": {"r²SCAN+rVV10": -1.79}, "top_over_the_solid_metal_eV": {"r²SCAN+rVV10": -1.53}, "deepest_minimum_over_an_adatom_on_the_perfect_sheet_eV": {"r²SCAN+rVV10": -4.83, "HSE06+rVV10": -4.57, "rev-vdW-DF2": -4.69, "RPBE": -4.27}, "top_over_an_adatom_on_the_perfect_sheet_eV": {"r²SCAN+rVV10": -4.57, "HSE06+rVV10": -4.33, "rev-vdW-DF2": -4.45, "RPBE": -3.95}}, "agreement": {"barrier_from_above": "The 4 functionals span 0.09 eV (35% of r²SCAN+rVV10's value), and agree on the sign.", "binding_energy": "The 4 functionals span 1.21 eV (23% of r²SCAN+rVV10's value), and agree on the sign.", "top_over_the_free_atom": "The 4 functionals span 1.27 eV (26% of r²SCAN+rVV10's value), and agree on the sign."}, "rates": {"about": "log₁₀ of the passages a second of an atom at the upper landing, by Arrhenius's law with an assumed, and not calculated, attempt frequency of 10¹³ per second. It leaves out getting away on the far side, and the atom's leaving by easier ways.", "at_100_C": {"r²SCAN+rVV10": 9.5, "HSE06+rVV10": 9.9, "rev-vdW-DF2": 9.8, "RPBE": 8.7, "spread_in_decades": 1.2}, "at_400_C": {"r²SCAN+rVV10": 11.1, "HSE06+rVV10": 11.3, "rev-vdW-DF2": 11.2, "RPBE": 10.6, "spread_in_decades": 0.7}}, "landing_from_above": {"height_A": 0.6, "nearest_neighbours_A": {"C": [1.99, 1.99, 1.99, 1.99]}, "guest_hirshfeld_moment_muB": 3.4, "guest_bader_charge_e": 1.24, "sheet_bonds_opened": ["C–C from 1.81 to 2.58 Å", "C–C from 1.81 to 2.58 Å"], "largest_move_of_a_sheet_atom_A": 0.44, "cell_moment_muB": {"r²SCAN+rVV10": 3.0, "HSE06+rVV10": 3.0, "rev-vdW-DF2": 3.0, "RPBE": 3.0}, "work_function_of_the_upper_face_eV": 4.33}, "top_of_the_path": {"height_A": -0.0, "nearest_neighbours_A": {"C": [1.85, 1.85, 2.04, 2.04]}, "guest_hirshfeld_moment_muB": 3.24, "guest_bader_charge_e": 1.27, "sheet_bonds_opened": ["C–C from 1.81 to 2.57 Å", "C–C from 1.81 to 2.57 Å"], "largest_move_of_a_sheet_atom_A": 0.4, "cell_moment_muB": {"r²SCAN+rVV10": 3.0, "HSE06+rVV10": 3.0, "rev-vdW-DF2": 3.0, "RPBE": 3.0}, "work_function_of_the_upper_face_eV": 4.29, "energy_of_bending_the_sheet_alone_eV": 2.22}, "path": {"about": "From above to below, in r²SCAN+rVV10, without the finer mesh. Energies count from the landing from above, and the images' include the smearing's entropy.", "steps": [{"minimum_eV": 0.0, "height_A": 0.6, "nearest_neighbours_A": {"C": [1.99, 1.99, 1.99, 1.99]}}, {"hop": "climbed", "top_eV": 0.26, "images_height_A": [0.6, 0.54, -0.0, -0.6, -0.51], "images_eV": [0.0, 0.02, 0.26, 0.0, 0.04], "images_cell_moment_muB": [3.0, 3.0, 3.0, 3.0, 3.0]}, {"minimum_eV": 0.0, "height_A": -0.6, "nearest_neighbours_A": {"C": [1.99, 1.99, 1.99, 1.99]}}], "crosses_this_far_from_the_axis_A": 0.2}, "structures": {"about": "Cartesian positions in Å, from r²SCAN+rVV10, of the guest and of 24 of the sheet's atoms about its way.", "cell": [[14.728, 0.0, 0.0], [-7.364, 12.755, 0.0], [0.0, 0.0, 14.0]], "empty": ["C -1.94 2.46 0.00", "C -0.87 1.54 0.00", "C -1.89 3.87 0.00", "C 1.89 -3.87 0.01", "C 0.87 -1.54 0.00", "C 1.94 -2.46 0.00", "C 1.77 0.02 0.00", "C 3.10 -0.45 0.00", "C 0.43 2.20 0.00", "C 1.69 1.48 0.00", "C 0.53 3.72 0.00", "C 3.20 -1.84 0.01", "C 4.29 0.30 0.00", "C 2.95 2.32 0.00", "C -4.29 -0.30 0.00", "C -4.23 -1.71 0.00", "C -2.95 -2.32 0.00", "C -3.10 0.45 0.00", "C -1.77 -0.02 0.00", "C -3.20 1.84 0.00", "C -0.53 -3.72 0.00", "C 0.64 -4.52 0.00", "C -1.69 -1.48 0.00", "C -0.43 -2.20 0.00"], "landing_from_above": ["Mn -0.01 -0.01 0.69", "C -1.81 2.48 0.11", "C -0.58 1.82 0.18", "C -1.83 3.90 0.05", "C 1.83 -3.90 0.01", "C 0.58 -1.82 0.12", "C 1.81 -2.48 0.07", "C 1.87 0.41 0.18", "C 3.05 -0.33 0.11", "C 0.62 2.52 0.10", "C 1.87 1.79 0.10", "C 0.62 3.93 0.03", "C 3.05 -1.76 0.08", "C 4.29 0.36 0.04", "C 3.09 2.50 0.03", "C -4.29 -0.36 0.00", "C -4.31 -1.78 -0.04", "C -3.09 -2.50 -0.05", "C -3.05 0.33 0.07", "C -1.87 -0.41 0.12", "C -3.05 1.76 0.08", "C -0.62 -3.93 -0.04", "C 0.61 -4.62 -0.03", "C -1.87 -1.79 0.02", "C -0.62 -2.52 0.02"], "top_of_the_path": ["Mn -0.11 -0.20 0.00", "C -1.80 2.46 0.00", "C -0.56 1.79 0.01", "C -1.82 3.89 0.00", "C 1.86 -3.93 0.00", "C 0.66 -1.88 0.00", "C 1.87 -2.52 0.00", "C 1.83 0.41 0.01", "C 3.03 -0.33 0.00", "C 0.62 2.52 0.01", "C 1.87 1.80 0.01", "C 0.62 3.93 0.01", "C 3.07 -1.77 0.00", "C 4.28 0.36 0.00", "C 3.09 2.50 0.01", "C -4.34 -0.36 -0.01", "C -4.31 -1.77 -0.01", "C -3.09 -2.49 0.00", "C -3.12 0.36 0.00", "C -1.96 -0.37 0.00", "C -3.07 1.78 0.00", "C -0.61 -3.92 0.00", "C 0.62 -4.62 0.00", "C -1.88 -1.76 0.00", "C -0.59 -2.50 0.00"]}, "run_times": ["relaxation with r²SCAN+rVV10 in our DFT code (2 atoms): 4 s on 8 vCPUs (AMD EPYC).", "starting structures, relaxed by the learned potential PET-MAD-S 1.6 (70 atoms): 71 s on 4 vCPUs (AMD EPYC).", "r²SCAN+rVV10 relaxations in our DFT code, with searches for lower electronic states, 22 runs (70 to 71 atoms): 85 to 798 s each on 16 vCPUs (AMD EPYC, Intel Xeon).", "a search for resting places and paths, by the learned potential PET-MAD-S 1.6 (71 atoms): 132 s on 8 vCPUs (AMD EPYC).", "r²SCAN+rVV10 climbing elastic band in our DFT code, with a search for lower electronic states at its top (71 atoms): 830 s on 16 vCPUs (AMD EPYC).", "single points in our DFT code, with searches for lower electronic states, by r²SCAN+rVV10, rev-vdW-DF2, RPBE, 5 runs (1 to 71 atoms): 38 to 835 s each on 16 vCPUs (AMD EPYC, Intel Xeon 6975P-C).", "HSE06+rVV10 single point in our DFT code, started from r²SCAN+rVV10's, with searches for lower electronic states, 4 runs (1 to 71 atoms): 14 to 44 s each on one H200.", "single points in our DFT code, with searches for lower electronic states, by r²SCAN+rVV10 (70 atoms): 325 s on 16 vCPUs (AMD EPYC).", "r²SCAN+rVV10 relaxation of the solid metal in our DFT code (2 atoms): 13 s on 8 vCPUs (AMD EPYC)."]}